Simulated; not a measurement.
{"formula": "Y6BiAs2Te3", "space_group": "C2/m", "property": "relaxed structure and formation energy", "method": {"name": "r²SCAN+rVV10", "program": "dft"}, "notes": ["A learned potential took the relaxation's first steps, and DFT finished it. No distortion of lower symmetry was looked for, except any that an order of spins or orbitals brings, so the crystal may be unstable against one.", "The values with spin–orbit coupling rest on a further run, with no atom moved. All the others leave it out.", "The hull is built from a list of measured and predicted phases of these elements, in the same method. Most of those were relaxed by a learned potential and then loosely by DFT, which in a few left the potential's cell as it was.", "In our tests the cohesive energies of 22 transition metals missed by 0.4 eV per atom on average, and a compound carries its elements' errors in proportion.", "Without spin–orbit coupling, which lowers free atoms of Tl, Pb, Bi and Po, the cohesive energy is too high.", "The states at the Fermi level are averaged over about 0.1 eV.", "A label such as Y1 counts that element's sites, in the structure's order.", "The formation energy is relative to hcp Y (ferromagnetic in r²SCAN+rVV10, unlike the real metal; the moments lower that metal by about 40 meV per Y atom), rhombohedral Bi, grey As and trigonal Te.", "Our list of phases has no other structure of this formula, so none was compared."], "structure": {"cell": {"a": 18.765, "b": 4.249, "c": 8.638, "beta": 103.93}, "sites": [["Y", "4i", 0.1703, 0, 0.1149], ["Y", "4i", 0.1754, 0, 0.5677], ["Y", "4i", 0.4872, 0, 0.7435], ["Bi", "2a", 0, 0, 0], ["As", "4i", 0.3316, 0, 0.6628], ["Te", "2c", 0, 0, 0.5], ["Te", "4i", 0.3379, 0, 0.1658]], "relaxed_in": "r²SCAN+rVV10", "before_relaxation": {"source": "a calculated one from the Alexandria database", "space_group": "C2/m", "cell": {"a": 18.884, "b": 4.274, "c": 8.684, "beta": 103.91}, "sites": [["Y", "4i", 0.1711, 0, 0.1147], ["Y", "4i", 0.1754, 0, 0.568], ["Y", "4i", 0.4866, 0, 0.7425], ["Bi", "2a", 0, 0, 0], ["As", "4i", 0.3314, 0, 0.6628], ["Te", "2c", 0, 0, 0.5], ["Te", "4i", 0.3384, 0, 0.1662]]}}, "values": {"formation_energy_eV_per_atom": -1.63, "energy_above_hull_meV_per_atom": 20, "cohesive_energy_eV_per_atom": 5.15, "band_gap_eV": 0.0, "states_at_fermi_level_per_eV_per_atom": 0.33, "unenhanced_sommerfeld_coefficient_mJ_per_K2_per_mol_of_atoms": 0.77, "density_g_per_cm3": 6.33, "volume_Å3_per_atom": 27.86, "magnetic_order": "none", "formation_energy_with_spin_orbit_eV_per_atom": -1.622, "band_gap_with_spin_orbit_eV": 0.0, "states_at_fermi_level_with_spin_orbit_per_eV_per_atom": 0.33, "dimensions_of_bonding": 3, "is_polar": false, "nearest_neighbours_Å": {"Y–As": 2.83, "Y–Bi": 3.04, "Y–Te": 3.04}, "neighbours": {"Y1": "2 As at 2.87 Å, 3 Te (1 at 3.07 and 2 at 3.20 Å) and 1 Bi at 3.11 Å", "Y2": "3 As (1 at 2.85 and 2 at 2.89 Å) and 3 Te (2 at 3.19 and 1 at 3.20 Å) [YAs₃Te₃ octahedron, angles 83 to 95°]", "Y3": "1 As at 2.83 Å, 2 Bi at 3.04 Å and 3 Te (2 at 3.04 and 1 at 3.19 Å) [YAsTe₃, with angles of 86, 89, 94 and 180°]", "Bi": "6 Y (4 at 3.04 and 2 at 3.11 Å) [octahedron, angles 83 to 97°]", "As": "6 Y at 2.83 to 2.89 Å", "Te1": "6 Y (4 at 3.04 and 2 at 3.20 Å)", "Te2": "6 Y (1 at 3.07, 3 at 3.19 and 2 at 3.20 Å)"}, "shortest_distances_of_other_pairs_Å": {"Y–Y": 3.89}, "lowest_mixture_of_other_formulas": [{"formula": "Y2AsTe", "space_group": "P6_3/mmc", "share_of_atoms": 0.667, "formation_energy_eV_per_atom": -1.787, "structure_is_by_analogy": true}, {"formula": "Y4Bi3Te", "space_group": "I4/mmm", "share_of_atoms": 0.222, "formation_energy_eV_per_atom": -1.272, "structure_is_from": "Alexandria"}, {"formula": "YTe", "space_group": "P6_3/mmc", "share_of_atoms": 0.111, "formation_energy_eV_per_atom": -1.578, "structure_is_by_analogy": true}], "energy_above_that_mixture_meV_per_atom": 20}, "notes_on_the_results": {"notes": ["Through its 2 As and 3 Te, Y1 shares edges with 8 Y, and corners with 9 Y (Y–As/Te–Y 91 to 177°). Through its 3 As and 3 Te, Y2 shares edges with 12 Y, and corners with 6 Y (Y–As/Te–Y 173 to 180°). Through its 1 As and 3 Te, Y3 shares edges with 5 Y, and corners with 10 Y (Y–As/Te–Y 89 to 180°). That count leaves out Bi.", "The YTe in the mixture lies 35 meV per atom below a measured form, which is in space group Fm-3m (COD 9008769).", "No lower state came from starting with parallel spins."], "on_the_method": {"known_error": "On compounds with a large volume per atom in our tests, it missed measured formation enthalpies by 0.06 eV per atom and volumes by 1.7% on average. Its competing phases and elements may have used any of our builds. Put on one zero, their energies agreed within 0.13 meV per atom in nine of ten, but about one magnetic run in fifty ended in another state."}}, "run_times": {"relaxation_and_ground_state": ["The learned potential PET-MAD, first guess at the structure, which DFT may not use (12 atoms): 14 s on 4 vCPUs (AMD EPYC).", "r²SCAN+rVV10 single point (12 atoms, 36 k-points, spin-polarised): 23 s on 4 vCPUs (AMD EPYC).", "r²SCAN+rVV10 single point, 4 runs (12 atoms): from 8 s (108 k-points, light settings) to 16 s (288 k-points) on 16 vCPUs (AMD EPYC), summing to 49 s.", "r²SCAN+rVV10 relaxation (12 atoms, 135 k-points, 5 steps): 19 s on 16 vCPUs (AMD EPYC).", "r²SCAN+rVV10 single point with band energies (12 atoms, 135 k-points, bands at 204 k-points): 19 s on 16 vCPUs (AMD EPYC).", "r²SCAN+rVV10 single point with density of states (12 atoms, 80 k-points, 640-point k-mesh for the density of states): 21 s on 16 vCPUs (AMD EPYC).", "r²SCAN+rVV10+SOC single point with density of states (12 atoms, 80 k-points, 640-point k-mesh for the density of states): 71 s on 16 vCPUs (AMD EPYC).", "Together these used 50 vCPU-minutes."]}}